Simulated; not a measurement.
{"formula": "Ni5RhGa2", "space_group": "Pbam", "property": "magnetic ground state among collinear orders", "method": {"name": "r²SCAN", "program": "dft", "known_error": "On metals of V to Ni other than oxides and halides in our tests, it told rightly whether a magnet has a net moment or is an antiferromagnet in 82 of 96, made strong magnets' net moments 14% too large on average, and gave moments to 13 of 22 that have no magnetic order. Its competing phases and elements may have used any of our builds. Put on one zero, their energies agreed within 0.13 meV per atom in nine of ten, but about one magnetic run in fifty ended in another state."}, "notes": ["The moments are spins alone, and a site's is that within a sphere whose radius is about 0.4 of its atom's shortest bond.", "A label such as Ni1 counts that element's sites, in the structure's order.", "Moments that are too large can reverse the polarisation's sign, as they do in iron.", "In our tests r²SCAN made most magnetic metals' net moments too large, a few by over half. A weak moment can be several times too large, and even a large one may not be real."], "caution": "Some of these results are doubtful; see the notes after them.", "structure": {"cell": {"a": 5.139, "b": 10.252, "c": 3.531}, "sites": [["Ni", "2a", 0, 0, 0], ["Ni", "4g", 0.0177, 0.2466, 0], ["Ni", "4h", 0.2331, 0.8707, 0.5], ["Rh", "2c", 0, 0.5, 0], ["Ga", "4h", 0.2451, 0.6271, 0.5]], "relaxed_in": "r²SCAN", "starting_structure": "a calculated one from the Alexandria database"}, "values": {"magnetic_order": "ferromagnetic", "kind_of_order_is_decided_in_this_method": true, "net_moment_μB_per_formula_unit": 2.43, "magnetisation_T": 0.31, "site_moments_μB": {"Ni1": 0.48, "Ni2": 0.48, "Ni3": 0.52, "Rh": 0.3}, "spin_polarisation_at_fermi_level_percent": -51, "list_of_orders": [{"order": "parallel spins", "energy_meV_per_magnetic_atom": 0}, {"order": "spins opposed in none of the Ni3–Ni3 pairs at 3.53 Å and 2/3 at 3.57 Å (0.4 μB on only 3/5 of the Ni)", "energy_meV_per_magnetic_atom": 23}, {"order": "spins opposed in all of the Ni3–Ni3 pairs at 3.53 Å and 2/3 at 3.57 Å (0.4 μB on only 2/5 of the Ni and no moment on Rh)", "energy_meV_per_magnetic_atom": 28}, {"order": "spins opposed in all of the Ni3–Ni3 pairs at 3.53 Å and 1/3 at 3.57 Å (0.2 μB on only 2/5 of the Ni and no moment on Rh)", "energy_meV_per_magnetic_atom": 30}]}, "ground_state": {"method": "r²SCAN", "program": "dft", "energy_above_hull_meV_per_atom": 47}, "notes_on_the_results": {"notes": ["By their coarse meshes of k-points, the list's energies can be several meV off.", "The polarisation is averaged over about 0.1 eV, and is negative since it favours the minority spin.", "This is the lowest state found from 39 collinear starts. The list's distances and energies, per Ni or Rh atom, are from rougher runs with fewer k-points, on the structure relaxed from parallel spins. With the two compared states relaxed and with the full k-points, the best other state lies 23 meV per Ni or Rh atom higher. The list leaves out further states, from +30 up."]}}